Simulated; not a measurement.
{"subject": "Diffusion of Mg in place of Si, with one Si vacancy, along the (211) twin boundary of WSi2 (C11b)", "series": ["Vacancies, alone or with a guest, diffusing along the (211) twin boundary of WSi2 (C11b), in which the moving element changes", "Diffusion of Mg in place of Si, with one Si vacancy, along grain boundaries of WSi2 (C11b), in which the boundary changes"], "method": "Plane-wave PAW r²SCAN, at a cutoff of 330 eV, with no spin–orbit coupling, zero-point energy, tunnelling or entropy. The periodic cell has 162 sites and one defect, 8.4 Å from its images. Its size is fixed, as are the atoms at its second boundary, 12.9 Å away. The perfect crystal's cell has 81 sites, and meshes that are about as dense. The perfect crystal's lowest form was also relaxed in r²SCAN in a cell of 432 sites. That changes its lowest energy by -0.76 eV in r²SCAN, -0.66 eV in PBEsol and -0.64 eV in RPBE, and the segregation energies count from there. The perfect crystal's barriers are still the smaller cell's. A learned potential proposed the defect's forms and the hops between them, some of several atoms at once, within about 4.5 Å of the boundary. An optimiser of ours then relaxed on r²SCAN's forces the forms that might be lowest, and the forms and saddles of the lowest routes, aiming at 0.03 eV/Å, on 4 k-points and with a Gaussian smearing of 0.25 eV. Those runs had no spin. It passed by those of the host's hops that the potential, corrected by the case's DFT results, put about 0.3 eV or more under their route's top. Hops in which atoms pass from site to site in a ring round the cell, or that take an antisite about half its width from the rest of the defect, were left out. Each relaxed hop was traced from end to end, in steps that move no atom by more than about 1 Å, so a short one may have no points but its ends and its top. No frequencies were calculated. Each energy is a single point on 27 k-points, with a search for lower electronic states, extrapolated from a smearing of 0.15 eV. There the program solves a few k-points and interpolates to the rest, and the search's trials take a coarser mesh. The other methods are such single points on r²SCAN's deciding structures, on 27 k-points, scaled to their own volume of WSi2: PBEsol (330 eV, lengths × 0.9988) and RPBE (330 eV, lengths × 1.011). Lengths, charges and moments are r²SCAN's. A route is a chain of hops that carries Mg on without end, at least partly along the named direction, and its migration barrier is its highest point over that defect's lowest form. A guest and its vacancy or extra atom travel together, within about half the cell's width, so routes on which they part are left out. Of the host's atoms only Si was sent from site to site, so forms and routes with antisites weren't sought, though any that turned up count. They could raise or lower the barrier. Each migration barrier counts from the lowest state in its own cell, so where the boundary binds the mover it can have a higher one than the crystal and still carry more.", "known_errors": "In random cases without a gap, a second search, twice as hard and on another potential, changed the easiest direction's value by 0.03 eV on average (2% of the mean value), and by over 0.1 eV in 4 of 32, and the other direction's by 0.02 eV on average (1% of the mean value), and by over 0.1 eV in 3 of 32. In tests, mostly of metals' grain boundaries, a new search in a cell of about twice the area changed the easiest direction's value by 0.15 eV on average (8% of the mean value), and by over 0.1 eV in 7 of 12, and the other direction's by 0.13 eV on average (6% of the mean value), and by over 0.1 eV in 3 of 11. One ordered boundary or interface at 0 K isn't a real one, which is more disordered and has many routes. In MoSi2 and WSi2 a defect's energy can converge slowly with the cell's size. So a weak binding's sign may differ at a lower coverage. ", "lab_check": "Too few measurements could be compared to pass or fail our migration barriers in conducting compounds. The mean error of r²SCAN was 1.56 eV for 3 loosely measured activation energies of guests in films of TiN (205% of their size, with all of ours too high). Such measurements disagree widely, and a film may have open gaps between its grains.", "clean_boundary": {"method": "r²SCAN", "crystal": "C11b", "disorientation_deg": 42.16, "energy_J_m2": 1.596, "excess_volume_A": 0.22, "work_of_separation_J_m2": 3.33, "roomiest_hole_radius_A": 2.23, "roomiest_hole_radius_in_the_bulk_A": 1.74, "repeat_in_coincidence_cells": 1, "found_by": "A search of 1,173 trials on interatomic potentials, ranked by the learned PET-MAD, varied the grains' slide, the boundary's number of atoms and its repeat, at the crystal's composition. r²SCAN relaxed the lowest candidates, and this is the lowest of those that ended soundly, or the simplest that ties with it."}, "in_the_perfect_crystal": [{"defect": "Mg in place of Si, with one Si vacancy", "searched": {"PET-MAD": {"starts": 42, "forms": 13, "paths": 23}, "r²SCAN": {"forms": 11, "paths": 2, "further_tops_looked_at": 3}}, "forms": [{"form": "A", "Mg": {"neighbours_A": {"Si": [2.56, 2.57, 2.67, 2.77, 2.89, 2.89], "W": [2.62, 2.64, 2.76, 2.77, 2.96]}, "next_atom_beyond_those_A": 3.37, "Voronoi_volume_A3": 15.6, "from_the_nearest_Si_site_A": 0.3, "Bader_charge_e": 1.58}, "emptiest_Si_site_before_it_was_emptied": {"neighbours_A": {"Si": [2.58, 2.63, 2.63, 2.63, 2.63, 3.21, 3.21, 3.21, 3.21], "W": [2.61, 2.61, 2.61, 2.61, 2.61]}, "next_atom_beyond_those_A": 4.12, "Voronoi_volume_A3": 13.4}, "nearest_atom_to_that_site_now_A": 2.33, "Mg_to_that_A": 2.33, "over_the_lowest_form_eV": {"r²SCAN": 0.0}}, {"form": "B", "Mg": {"neighbours_A": {"Si": [2.57, 2.58, 2.58, 2.62, 2.63, 3.16, 3.16, 3.25], "W": [2.67, 2.71, 2.71, 2.72, 2.72]}, "next_atom_beyond_those_A": 4.03, "Voronoi_volume_A3": 14.0, "from_the_nearest_Si_site_A": 0.04, "Bader_charge_e": 1.58}, "emptiest_Si_site_before_it_was_emptied": {"neighbours_A": {"Si": [2.58, 2.63, 2.63, 2.63, 2.63, 3.21, 3.21, 3.21, 3.21], "W": [2.61, 2.61, 2.61, 2.61, 2.61]}, "next_atom_beyond_those_A": 4.12, "Voronoi_volume_A3": 13.4}, "nearest_atom_to_that_site_now_A": 2.45, "Mg_to_that_A": 3.19, "over_the_lowest_form_eV": {"r²SCAN": 0.49}}], "main_hops": [{"hop": 1, "between_forms": ["A", "A"], "atoms_that_move_A": [["Mg", 2.03]], "Mg_at_the_top": {"neighbours_A": {"W": [2.49, 2.49], "Si": [2.59, 2.59, 2.59, 2.59]}, "next_atom_beyond_those_A": 3.24, "Voronoi_volume_A3": 16.9, "Bader_charge_e": 1.58}, "top_over_its_two_ends_eV": {"r²SCAN": [0.4, 0.4]}, "top_over_the_lowest_form_eV": {"r²SCAN": 0.4}}, {"hop": 2, "between_forms": ["A", "B"], "atoms_that_move_A": [["Si", 2.31]], "Si_at_the_top": {"neighbours_A": {"W": [2.37, 2.41], "Si": [2.51, 2.58, 2.7], "Mg": [2.62]}, "next_atom_beyond_those_A": 3.0, "Voronoi_volume_A3": 16.5, "Bader_charge_e": -0.05}, "top_over_its_two_ends_eV": {"r²SCAN": [0.85, 0.36]}, "top_over_the_lowest_form_eV": {"r²SCAN": 0.85}}], "lowest_route_in_any_direction": {"hops_in_a_repeat": 10, "repeat_A": 4.54, "highest_hop": 2, "migration_barrier_eV": {"r²SCAN": 0.85, "PBEsol": 0.82, "RPBE": 0.78}}}], "at_the_boundary": [{"defect": "Mg in place of Si, with one Si vacancy", "searched": {"PET-MAD": {"starts": 169, "forms": 140, "paths": 122}, "r²SCAN": {"forms": 11, "paths": 5, "further_tops_looked_at": 1}}, "forms": [{"form": "A", "Mg": {"height_A": 0.13, "neighbours_A": {"Si": [2.55, 2.61, 2.7, 2.8, 2.91, 3.2], "W": [2.73, 2.77, 2.79, 2.8, 3.1]}, "next_atom_beyond_those_A": 3.38, "Voronoi_volume_A3": 16.6, "from_the_nearest_Si_site_A": 0.16, "Bader_charge_e": 1.6}, "emptiest_Si_site_before_it_was_emptied": {"height_A": 1.21, "neighbours_A": {"Si": [2.43, 2.51, 2.62, 2.67, 2.73], "W": [2.48, 2.6, 2.61, 2.67]}, "next_atom_beyond_those_A": 3.06, "Voronoi_volume_A3": 13.9}, "nearest_atom_to_that_site_now_A": 2.24, "Mg_to_that_A": 2.62, "over_the_lowest_form_eV": {"r²SCAN": 0.0}}, {"form": "B", "Mg": {"height_A": 0.02, "neighbours_A": {"Si": [2.55, 2.68, 2.69, 2.7, 2.72, 3.11, 3.14], "W": [2.74, 2.76, 2.77, 2.81, 3.21, 3.25]}, "next_atom_beyond_those_A": 3.64, "Voronoi_volume_A3": 15.7, "from_the_nearest_Si_site_A": 0.07, "Bader_charge_e": 1.61}, "emptiest_Si_site_before_it_was_emptied": {"height_A": 1.21, "neighbours_A": {"Si": [2.43, 2.51, 2.62, 2.67, 2.73], "W": [2.48, 2.6, 2.61, 2.67]}, "next_atom_beyond_those_A": 3.06, "Voronoi_volume_A3": 13.9}, "nearest_atom_to_that_site_now_A": 2.28, "Mg_to_that_A": 5.66, "over_the_lowest_form_eV": {"r²SCAN": 0.09}}, {"form": "C", "Mg": {"height_A": 0.18, "neighbours_A": {"Si": [2.54, 2.59, 2.71, 2.78, 3.02], "W": [2.7, 2.78, 2.81, 2.88, 3.06]}, "next_atom_beyond_those_A": 3.31, "Voronoi_volume_A3": 16.8, "from_the_nearest_Si_site_A": 0.22, "Bader_charge_e": 1.59}, "emptiest_Si_site_before_it_was_emptied": {"height_A": 1.21, "neighbours_A": {"Si": [2.43, 2.51, 2.62, 2.67, 2.73], "W": [2.48, 2.6, 2.61, 2.67]}, "next_atom_beyond_those_A": 3.06, "Voronoi_volume_A3": 13.9}, "nearest_atom_to_that_site_now_A": 2.25, "Mg_to_that_A": 2.57, "over_the_lowest_form_eV": {"r²SCAN": 0.38}}, {"form": "D", "Mg": {"height_A": 1.11, "neighbours_A": {"Si": [2.41, 2.62, 2.63, 2.71, 3.07, 3.12, 3.2], "W": [2.64, 2.68, 2.79, 2.8]}, "next_atom_beyond_those_A": 3.67, "Voronoi_volume_A3": 16.7, "from_the_nearest_Si_site_A": 0.18, "Bader_charge_e": 1.55}, "emptiest_Si_site_before_it_was_emptied": {"height_A": 0.0, "neighbours_A": {"Si": [2.57, 2.67, 2.67, 2.73, 2.73], "W": [2.63, 2.63, 2.7, 2.75]}, "next_atom_beyond_those_A": 3.18, "Voronoi_volume_A3": 15.3}, "nearest_atom_to_that_site_now_A": 2.32, "Mg_to_that_A": 2.58, "over_the_lowest_form_eV": {"r²SCAN": 1.7}}], "main_hops": [{"hop": 1, "between_forms": ["D", "one that isn't listed"], "atoms_that_move_A": [["Si", 2.61], ["Mg", 1.17]], "Mg_at_the_top": {"height_A": 1.21, "neighbours_A": {"Si": [2.36, 2.51, 2.61, 2.68, 2.99, 3.05], "W": [2.63, 2.64, 2.78, 2.81]}, "next_atom_beyond_those_A": 3.41, "Voronoi_volume_A3": 15.4, "Bader_charge_e": 1.55}, "top_over_the_lowest_form_eV": {"r²SCAN": 2.1}}, {"hop": 2, "between_forms": ["C", "D"], "atoms_that_move_A": [["Mg", 2.42]], "Mg_at_the_top": {"height_A": 0.77, "neighbours_A": {"Si": [2.37], "W": [2.48, 2.6, 2.64]}, "next_atom_beyond_those_A": 3.09, "Voronoi_volume_A3": 18.6, "Bader_charge_e": 1.51}, "top_over_its_two_ends_eV": {"r²SCAN": [1.78, 0.46]}, "top_over_the_lowest_form_eV": {"r²SCAN": 2.16}}], "lowest_route_along_[1-20]": {"hops_in_a_repeat": 8, "repeat_A": {"[1-20]": 2.15, "[21-5]": 3.97}, "highest_hop": 2, "migration_barrier_eV": {"r²SCAN": 2.16, "PBEsol": 2.01, "RPBE": 1.92}}, "lowest_route_along_[21-5]": {"hops_in_a_repeat": 8, "repeat_A": {"[1-20]": 2.15, "[21-5]": 3.97}, "highest_hop": 2, "migration_barrier_eV": {"r²SCAN": 2.16, "PBEsol": 2.01, "RPBE": 1.92}}}], "result": {"in the perfect crystal": {"migration_barrier_eV": {"r²SCAN": 0.85, "PBEsol": 0.82, "RPBE": 0.78}}, "along [1-20]": {"migration_barrier_eV": {"r²SCAN": 2.16, "PBEsol": 2.01, "RPBE": 1.92}}, "along [21-5]": {"migration_barrier_eV": {"r²SCAN": 2.16, "PBEsol": 2.01, "RPBE": 1.92}}, "segregation_energy_eV_negative_if_bound": {"r²SCAN": -1.56, "PBEsol": -1.39, "RPBE": -1.23}, "easiest_direction_less_the_perfect_crystal_eV": {"r²SCAN": 1.32, "PBEsol": 1.19, "RPBE": 1.15}, "agreement": "The methods agree on the sign. In r²SCAN, PBEsol and RPBE the migration barrier is higher along the boundary. They span 0.17 eV, or 13% of the largest.", "log10_rates": {"about": "The common logarithm of (kT/h) exp(−E/kT), per second, with that migration barrier as E. The prefactor is assumed, and entropies and correlation are left out, so it may be off by a few powers of ten. It's for a defect that is already there.", "at_100_C": {"easiest direction": {"r²SCAN": -16.3, "PBEsol": -14.3, "RPBE": -13.0, "spread": 3.3}, "perfect crystal": {"r²SCAN": 1.4, "PBEsol": 1.8, "RPBE": 2.4, "spread": 1.0}}, "at_400_C": {"easiest direction": {"r²SCAN": -3.0, "PBEsol": -1.9, "RPBE": -1.2, "spread": 1.8}, "perfect crystal": {"r²SCAN": 6.8, "PBEsol": 7.0, "RPBE": 7.3, "spread": 0.5}}}}, "structures": {"of": "Mg in place of Si, with one Si vacancy, at the boundary, relaxed in r²SCAN", "cell_A": [[9.3358, 3.9674, 0.0], [-2.8725, 7.9348, 0.0], [0.0, 0.0, 25.8618]], "boundary_at_z_A": 12.93, "symbols": "W W W W W W W W W Si Si Si Si Si Si Si Si Si Si Si Si Si Si Si Si Si Si W W W W W W W W W W W W W W W W W W W W W W W W W W W W W W W W W W W W W W W W W W W W W Si Si Si Si Si Si Si Si Si Si Si Si Si Si Si Si Si Si Si Si Si Si Si Si Si Si Si Si Si Si Si Si Si Si Si Si Si Si Si Si Si Si Si Si Si Si Si Si Si Si Si Si Si Si Si Si Si Si Si Si Si Si Si Si Si Si Si Si Si Si Si Si Si Si Si Si Si Si Si Si Si Si Si Si Si Si Si Si Mg", "lowest_form_A": [[5.83, -1.08, 0.0], [2.89, -0.89, 1.57], [2.89, -0.89, 24.29], [7.98, 2.88, 0.0], [5.04, 3.08, 1.57], [5.04, 3.08, 24.29], [10.14, 6.85, 0.0], [7.2, 7.05, 1.57], [7.2, 7.05, 24.29], [1.05, 0.14, 0.0], [3.85, -2.56, 0.0], [2.86, 1.69, 1.21], [5.04, 0.48, 1.99], [5.04, 0.48, 23.87], [2.86, 1.69, 24.65], [3.21, 4.11, 0.0], [6.0, 1.41, 0.0], [5.01, 5.66, 1.21], [7.2, 4.45, 1.99], [7.2, 4.45, 23.87], [5.01, 5.66, 24.65], [5.36, 8.08, 0.0], [8.16, 5.38, 0.0], [7.16, 9.62, 1.21], [9.35, 8.41, 1.99], [9.35, 8.41, 23.87], [7.16, 9.62, 24.65], [2.14, 3.31, 2.96], [4.3, -0.4, 4.34], [1.42, -0.13, 5.76], [5.72, 0.12, 7.18], [2.84, 0.39, 8.56], [5.0, -3.33, 9.98], [4.17, 0.96, 11.39], [1.33, 1.08, 12.92], [4.27, 0.91, 14.47], [5.08, -3.31, 15.91], [2.91, 0.39, 17.28], [5.78, 0.12, 18.69], [1.46, -0.13, 20.09], [4.33, -0.4, 21.52], [2.15, 3.31, 22.9], [4.29, 7.28, 2.96], [6.45, 3.57, 4.34], [3.58, 3.84, 5.77], [7.88, 4.09, 7.16], [5.01, 4.36, 8.59], [7.17, 0.64, 9.98], [6.46, 4.81, 11.36], [3.62, 4.98, 12.98], [6.53, 4.83, 14.49], [7.24, 0.64, 15.89], [5.08, 4.36, 17.27], [7.93, 4.09, 18.7], [3.62, 3.84, 20.09], [6.48, 3.57, 21.52], [4.31, 7.28, 22.9], [6.45, 11.25, 2.96], [8.61, 7.54, 4.34], [5.73, 7.8, 5.77], [10.03, 8.06, 7.16], [7.15, 8.32, 8.57], [9.33, 4.6, 9.96], [8.53, 8.79, 11.32], [5.78, 9.06, 12.94], [8.69, 8.83, 14.46], [9.4, 4.62, 15.9], [7.22, 8.33, 17.26], [10.08, 8.06, 18.7], [5.78, 7.8, 20.09], [8.64, 7.54, 21.52], [6.46, 11.25, 22.9], [5.06, -2.06, 2.46], [2.13, 0.74, 3.43], [4.31, 2.17, 3.87], [4.29, -2.95, 4.85], [1.43, 2.44, 5.28], [3.57, 1.27, 6.24], [3.57, -1.27, 6.72], [5.72, -2.43, 7.69], [2.84, 2.97, 8.15], [2.87, -2.17, 9.11], [4.97, -0.76, 9.63], [2.09, 2.07, 10.5], [2.16, -0.5, 10.91], [3.24, 2.6, 12.98], [4.42, -1.74, 13.96], [2.19, -0.49, 14.9], [2.17, 2.06, 15.36], [5.08, -0.76, 16.27], [2.92, -2.17, 16.77], [2.92, 2.95, 17.75], [5.78, -2.43, 18.18], [3.63, -1.27, 19.14], [3.62, 1.27, 19.61], [1.47, 2.44, 20.58], [4.32, -2.95, 21.01], [4.33, 2.17, 21.99], [2.14, 0.74, 22.43], [5.07, -2.06, 23.41], [7.21, 1.9, 2.46], [4.28, 4.71, 3.43], [6.46, 6.14, 3.87], [6.44, 1.01, 4.86], [3.58, 6.4, 5.28], [5.72, 5.23, 6.25], [5.72, 2.7, 6.72], [7.87, 1.52, 7.67], [5.0, 6.9, 8.12], [4.98, 1.78, 9.09], [7.18, 3.21, 9.51], [4.19, 6.02, 10.6], [4.28, 3.47, 10.95], [6.47, 2.25, 11.72], [8.32, 3.78, 12.88], [5.56, 6.5, 12.94], [6.53, 2.23, 14.14], [4.36, 3.47, 14.92], [4.31, 6.03, 15.32], [7.26, 3.21, 16.34], [5.06, 1.78, 16.78], [5.07, 6.91, 17.75], [7.93, 1.52, 18.19], [5.78, 2.7, 19.14], [5.77, 5.23, 19.62], [3.62, 6.41, 20.58], [6.48, 1.02, 21.01], [6.48, 6.14, 21.99], [4.3, 4.71, 22.43], [7.22, 1.9, 23.41], [9.37, 5.87, 2.45], [6.43, 8.68, 3.43], [8.62, 10.11, 3.87], [8.6, 4.98, 4.85], [5.74, 10.37, 5.28], [7.88, 9.2, 6.24], [7.88, 6.66, 6.71], [10.03, 5.49, 7.66], [7.17, 10.87, 8.1], [7.15, 5.75, 9.08], [9.33, 7.19, 9.5], [6.4, 10.0, 10.48], [6.45, 7.45, 10.95], [8.64, 6.24, 11.7], [10.54, 7.97, 12.66], [7.72, 10.5, 12.91], [8.73, 6.26, 14.14], [6.53, 7.46, 14.9], [6.49, 9.99, 15.35], [9.42, 7.2, 16.33], [7.22, 5.76, 16.77], [7.23, 10.88, 17.75], [10.08, 5.5, 18.19], [7.93, 6.66, 19.15], [7.93, 9.2, 19.61], [5.78, 10.37, 20.58], [8.63, 4.98, 21.01], [8.64, 10.11, 21.99], [6.45, 8.68, 22.43], [9.38, 5.87, 23.41], [6.19, -0.21, 12.8]], "top_of_the_easiest_route_A": [[5.83, -1.08, 0.0], [2.89, -0.89, 1.57], [2.89, -0.89, 24.29], [7.98, 2.88, 0.0], [5.04, 3.08, 1.57], [5.04, 3.08, 24.29], [10.14, 6.85, 0.0], [7.2, 7.05, 1.57], [7.2, 7.05, 24.29], [1.05, 0.14, 0.0], [3.85, -2.56, 0.0], [2.86, 1.69, 1.21], [5.04, 0.48, 1.99], [5.04, 0.48, 23.87], [2.86, 1.69, 24.65], [3.21, 4.11, 0.0], [6.0, 1.41, 0.0], [5.01, 5.66, 1.21], [7.2, 4.45, 1.99], [7.2, 4.45, 23.87], [5.01, 5.66, 24.65], [5.36, 8.08, 0.0], [8.16, 5.38, 0.0], [7.16, 9.62, 1.21], [9.35, 8.41, 1.99], [9.35, 8.41, 23.87], [7.16, 9.62, 24.65], [2.13, 3.31, 2.95], [4.29, -0.41, 4.33], [1.4, -0.15, 5.75], [5.7, 0.11, 7.13], [2.81, 0.37, 8.51], [4.99, -3.34, 9.96], [4.0, 0.84, 11.25], [1.34, 1.09, 12.93], [4.31, 0.94, 14.53], [5.1, -3.3, 15.9], [2.92, 0.4, 17.3], [5.78, 0.14, 18.72], [1.48, -0.12, 20.1], [4.33, -0.39, 21.53], [2.16, 3.32, 22.91], [4.29, 7.28, 2.95], [6.44, 3.56, 4.33], [3.56, 3.83, 5.75], [7.86, 4.08, 7.16], [4.98, 4.34, 8.56], [7.18, 0.58, 9.84], [6.4, 4.89, 11.42], [3.51, 4.98, 12.92], [6.51, 4.86, 14.46], [7.26, 0.65, 15.96], [5.09, 4.38, 17.29], [7.95, 4.11, 18.72], [3.63, 3.85, 20.1], [6.49, 3.58, 21.53], [4.31, 7.29, 22.91], [6.44, 11.24, 2.95], [8.6, 7.53, 4.34], [5.72, 7.79, 5.75], [10.02, 8.05, 7.14], [7.15, 8.31, 8.57], [9.28, 4.59, 9.97], [8.59, 8.8, 11.34], [5.88, 9.06, 13.01], [8.71, 8.83, 14.49], [9.41, 4.63, 15.92], [7.24, 8.34, 17.27], [10.1, 8.07, 18.71], [5.79, 7.81, 20.1], [8.64, 7.54, 21.53], [6.47, 11.25, 22.91], [5.06, -2.07, 2.45], [2.12, 0.74, 3.42], [4.3, 2.17, 3.86], [4.28, -2.96, 4.84], [1.42, 2.43, 5.26], [3.56, 1.26, 6.22], [3.56, -1.29, 6.69], [5.7, -2.46, 7.66], [2.84, 2.93, 8.09], [2.83, -2.19, 9.05], [5.0, -0.76, 9.51], [2.03, 2.06, 10.44], [2.04, -0.53, 10.88], [4.33, -1.66, 11.71], [3.39, 2.52, 12.91], [4.48, -1.61, 14.1], [2.22, -0.46, 14.92], [2.2, 2.07, 15.36], [5.12, -0.72, 16.32], [2.93, -2.16, 16.78], [2.93, 2.97, 17.75], [5.79, -2.42, 18.19], [3.64, -1.26, 19.16], [3.63, 1.28, 19.63], [1.48, 2.45, 20.59], [4.33, -2.94, 21.02], [4.34, 2.18, 22.0], [2.15, 0.75, 22.44], [5.08, -2.06, 23.42], [7.21, 1.9, 2.45], [4.27, 4.7, 3.42], [6.45, 6.13, 3.86], [6.44, 1.01, 4.84], [3.57, 6.4, 5.27], [5.71, 5.22, 6.23], [5.71, 2.68, 6.71], [7.86, 1.52, 7.64], [5.0, 6.89, 8.1], [4.98, 1.76, 9.09], [7.08, 3.17, 9.64], [4.22, 6.03, 10.53], [4.33, 3.44, 10.93], [8.3, 3.73, 12.79], [5.26, 6.65, 12.97], [6.68, 2.31, 14.27], [4.36, 3.49, 14.89], [4.32, 6.04, 15.32], [7.28, 3.25, 16.39], [5.08, 1.81, 16.8], [5.09, 6.92, 17.77], [7.95, 1.54, 18.21], [5.79, 2.71, 19.16], [5.78, 5.24, 19.63], [3.63, 6.42, 20.59], [6.49, 1.02, 21.02], [6.49, 6.14, 22.0], [4.3, 4.72, 22.44], [7.23, 1.91, 23.42], [9.36, 5.87, 2.45], [6.43, 8.67, 3.42], [8.61, 10.1, 3.86], [8.58, 4.98, 4.85], [5.72, 10.36, 5.27], [7.86, 9.19, 6.24], [7.86, 6.65, 6.71], [10.0, 5.48, 7.65], [7.13, 10.86, 8.11], [7.11, 5.72, 9.09], [9.3, 7.17, 9.49], [6.32, 9.96, 10.54], [6.42, 7.44, 10.98], [8.62, 6.24, 11.71], [10.5, 7.79, 12.85], [7.76, 10.5, 12.95], [8.71, 6.23, 14.15], [6.54, 7.46, 14.89], [6.5, 10.01, 15.37], [9.43, 7.2, 16.34], [7.23, 5.77, 16.78], [7.25, 10.89, 17.77], [10.1, 5.51, 18.2], [7.94, 6.67, 19.16], [7.94, 9.21, 19.63], [5.79, 10.38, 20.6], [8.64, 4.99, 21.03], [8.65, 10.11, 22.0], [6.46, 8.68, 22.44], [9.38, 5.88, 23.42], [6.25, 1.34, 12.16]]}, "run_times": ["search for forms and paths on the learned potential PET-MAD (161 atoms): 1,755 s on 16 vCPUs (AMD EPYC).", "force constants on the learned potential PET-MAD, from which DFT's optimiser starts, 6 runs (161 atoms): 40 to 167 s each on 8 vCPUs (AMD EPYC, Intel Xeon).", "r²SCAN relaxations of forms, paths and saddles in the DFT code, 6 runs (161 atoms): 11 to 87 s each on one H100.", "search for forms and paths on the learned potential PET-MAD, 9 runs (80 to 161 atoms): 3 to 211 s each on 8 vCPUs (AMD EPYC, Intel Xeon).", "r²SCAN single point, with a search for lower electronic states, in the DFT code, 8 runs (161 to 432 atoms): 27 to 51 s each on one H100.", "PBEsol stresses of the perfect crystal, for its lattice, in the DFT code (3 atoms): 22 s on 16 vCPUs (AMD EPYC).", "PBEsol single point, with a search for lower electronic states, in the DFT code, 4 runs (161 to 432 atoms): 18 to 29 s each on one H100.", "RPBE stresses of the perfect crystal, for its lattice, in the DFT code (3 atoms): 25 s on 16 vCPUs (AMD EPYC).", "RPBE single point, with a search for lower electronic states, in the DFT code, 5 runs (161 to 432 atoms): 17 to 31 s each on one H100.", "r²SCAN single point, with a search for lower electronic states, in the DFT code (162 atoms): 24 s on one H200.", "PBEsol single point, with a search for lower electronic states, in the DFT code (162 atoms): 15 s on one H200.", "r²SCAN relaxations of forms, paths and saddles in the DFT code, 6 runs (80 atoms): 192 to 598 s each on 8 vCPUs (AMD EPYC 9755).", "r²SCAN single point, with a search for lower electronic states, in the DFT code, 6 runs (80 to 81 atoms): 194 to 307 s each on 8 vCPUs (AMD EPYC, AMD EPYC 9755).", "PBEsol single point, with a search for lower electronic states, in the DFT code, 4 runs (80 to 81 atoms): 87 to 163 s each on 8 vCPUs (AMD EPYC, AMD EPYC 9755).", "RPBE single point, with a search for lower electronic states, in the DFT code, 4 runs (80 to 81 atoms): 119 to 199 s each on 8 vCPUs (AMD EPYC, AMD EPYC 9755).", "r²SCAN relaxation (80 atoms): 49 s on 8 vCPUs (AMD EPYC 9755).", "r²SCAN relaxation (431 atoms): 16 s on one H100."]}